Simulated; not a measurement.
{"material": "amorphous Si₇₅Al₂₅ oxide", "family": "silicate glasses and oxynitrides", "design": {"base": "Si", "second": "Al", "second_percent": 25, "third": null, "third_percent": 0, "fourth": null, "fourth_percent": 0, "nitrogen": 0}, "nominal_atomic_percent": {"Al": 8.7, "O": 65.22, "Si": 26.09}, "method": "One cell of this glass, which learned potentials quenched from the melt and DFT then relaxed. One cell's values scatter about the glass's. Springs kept the hot anions from pairing. So fast a quench leaves more disorder than a real glass has, and the composition may really crystallise or unmix. VASP then calculated the cells in r²SCAN+rVV10 at one k-point, without spin. A cell counts as relaxed if no force is over 0.15 eV/Å. A learned potential proposes how the ions follow a strain or a field, and directions in which it slides are pinned. That can leave one cell's modulus a fifth too high. The moduli are Voigt's averages, an upper bound. Neighbours are counted within 1.32 times the cation's usual distance to its three nearest anions, and their means are over the cations. The mean bond length averages each kind of bond's median. The formation energy is from the elements' crystals and molecules, whose runs had their own cutoff and k-meshes, with no correction. The electrons' responses are plain r²SCAN's. The spectrum is of independent electrons on a finer mesh, with the empty bands raised by HSE06's shift. Tauc's line is fitted where α is 30,000 to 200,000 per cm, and no gap is given where it ends well below the cells' lowest transitions. The index is at 633 nm, from ε∞ in a finite field, with that spectrum's dispersion.", "check_against_measurements": {"summary": "Against measurements on dense films and bulk glasses of oxides and oxynitrides, this method's mean error, and its root-mean-square error in a change, were: density 1% low and 5% (45 cases); Young's modulus 18% low and 21% (29 cases); index 1% high and 3% (34 cases); dielectric constant κ 3% low and 37% (76 cases); Tauc gap 13% low and 23% (31 cases, and 1 with no value). Over amorphous materials of all sorts, they were 1% high and 2% for 50 bond lengths, and 1% high and 13% for 53 coordination numbers. No formation energy or thermal conductivity was compared.", "properties": {"density": {"bar": "met", "least_change_taken_as_resolved": "12%"}, "Young's modulus": {"bar": "missed, with an error in a change of 21% (23% among films), against a bar of 11% and 64% for predicting no change", "least_change_taken_as_resolved": "26%"}, "refractive index": {"bar": "missed, with an error in a change of 4.1% among films, against a bar of 3.5% and 19% for predicting no change", "least_change_taken_as_resolved": "7%"}, "dielectric constant κ": {"bar": "missed, with an error in a change of 37% (45% among films), against a bar of 15% and 90% for predicting no change", "least_change_taken_as_resolved": "45%"}, "Tauc gap": {"bar": "missed, with an error in a change of 23%, against a bar of 9% and 39% for predicting no change", "least_change_taken_as_resolved": "26%"}, "mean bond length": {"bar": "missed, with an error in a change of 2.7% among films, against a bar of 2% and 22% for predicting no change", "least_change_taken_as_resolved": "4%"}, "mean coordination number": {"bar": "missed, with an error in a change of 13% (15% among films), against a bar of 10% and 69% for predicting no change", "least_change_taken_as_resolved": "17%"}}}, "atoms_in_the_cell": {"Al": 8, "O": 64, "Si": 26}, "density_g_per_cm3": 2.242, "youngs_modulus_gpa": 64.098, "mean_coordination": 3.971, "mean_bond_length_angstrom": 1.638, "formation_energy_ev_per_atom": -3.0, "static_dielectric_constant": 4.404, "refractive_index": 1.474, "tauc_gap_ev": 7.079, "bulk_modulus_gpa": 40.469, "shear_modulus_gpa": 25.929, "electronic_dielectric_constant": 2.149, "hse06_gap_between_levels_at_gamma_ev": 6.216, "failures": [], "structure_from_the_learned_potential": {"cubic_cell_side_angstrom": 11.359, "positions_angstrom": {"Al": [[3.377, 3.73, 0.079], [11.02, 8.155, 0.404], [2.182, 8.737, 1.123], [4.405, 2.486, 4.21], [11.254, 4.085, 4.407], [8.723, 7.47, 3.663], [6.927, 6.121, 9.673], [3.363, 0.469, 6.431]], "O": [[7.754, 10.577, 4.668], [9.889, 11.271, 8.875], [6.395, 9.408, 6.709], [4.894, 3.418, 0.76], [10.08, 6.869, 1.04], [5.753, 2.672, 3.196], [8.261, 2.052, 8.704], [4.509, 7.698, 7.492], [3.429, 7.762, 1.748], [5.316, 9.596, 4.363], [5.377, 9.624, 9.117], [0.503, 8.756, 1.957], [7.671, 7.453, 8.856], [2.534, 0.537, 9.451], [9.441, 0.5, 3.063], [3.962, 10.36, 7.078], [10.27, 9.354, 10.808], [6.07, 3.136, 7.718], [1.009, 4.702, 3.317], [7.752, 6.139, 0.025], [7.231, 4.082, 1.559], [2.723, 6.741, 9.109], [1.328, 7.548, 11.282], [1.784, 0.241, 5.753], [0.156, 2.646, 10.322], [0.694, 0.509, 3.308], [10.57, 2.579, 4.094], [7.95, 6.343, 2.651], [7.578, 4.584, 9.269], [8.538, 3.935, 6.932], [9.43, 9.234, 3.044], [0.526, 0.317, 11.228], [2.836, 2.784, 3.577], [9.995, 8.777, 8.226], [6.656, 1.48, 1.077], [2.459, 10.032, 0.05], [7.457, 11.16, 9.76], [5.103, 0.921, 9.548], [10.868, 4.735, 5.888], [5.566, 6.253, 1.428], [5.629, 10.567, 0.139], [9.933, 4.514, 11.077], [10.889, 2.069, 1.539], [3.39, 3.03, 9.872], [0.449, 9.583, 4.467], [4.34, 0.745, 4.901], [5.238, 6.249, 9.617], [3.715, 1.991, 7.549], [0.83, 10.001, 9.223], [10.655, 4.286, 8.463], [3.459, 5.221, 2.66], [9.355, 1.256, 10.988], [1.015, 5.119, 10.258], [9.524, 6.39, 7.283], [2.077, 3.51, 1.167], [10.463, 7.272, 3.929], [7.505, 8.015, 4.74], [7.393, 10.491, 2.064], [2.824, 10.327, 3.664], [4.916, 0.017, 2.461], [4.551, 3.486, 5.581], [3.253, 5.671, 0.11], [4.07, 4.947, 7.669], [9.931, 6.76, 9.861]], "Si": [[10.759, 1.438, 3.012], [9.223, 7.393, 8.5], [6.167, 11.345, 1.434], [5.022, 9.256, 7.577], [8.715, 0.784, 9.574], [4.626, 3.517, 7.133], [1.435, 10.899, 4.36], [6.748, 9.357, 5.144], [11.103, 4.151, 9.988], [6.099, 2.906, 1.663], [11.015, 8.68, 3.407], [9.892, 4.821, 7.13], [9.427, 6.027, 11.218], [5.883, 10.903, 9.944], [8.491, 10.615, 3.229], [4.373, 10.792, 3.848], [10.567, 9.858, 9.29], [3.963, 6.272, 1.568], [7.604, 3.428, 8.17], [7.067, 5.676, 1.535], [1.625, 10.891, 10.337], [2.043, 6.307, 10.483], [2.312, 4.006, 2.682], [10.9, 1.578, 0.011], [4.179, 6.406, 8.432], [3.69, 1.619, 9.223]]}}, "structure_relaxed_by_dft": {"cubic_cell_side_angstrom": 11.342, "positions_angstrom": {"Al": [[3.382, 3.734, 0.061], [10.997, 8.15, 0.402], [2.174, 8.723, 1.133], [4.386, 2.477, 4.193], [11.252, 4.087, 4.404], [8.713, 7.454, 3.666], [6.913, 6.129, 9.661], [3.36, 0.474, 6.423]], "O": [[7.74, 10.57, 4.668], [9.884, 11.268, 8.852], [6.387, 9.408, 6.711], [4.893, 3.404, 0.742], [10.067, 6.863, 1.045], [5.739, 2.669, 3.187], [8.238, 2.059, 8.709], [4.497, 7.687, 7.47], [3.411, 7.743, 1.766], [5.309, 9.582, 4.363], [5.352, 9.602, 9.11], [0.5, 8.749, 1.957], [7.658, 7.458, 8.844], [2.535, 0.545, 9.451], [9.42, 0.511, 3.057], [3.949, 10.346, 7.063], [10.255, 9.354, 10.788], [6.059, 3.138, 7.684], [0.999, 4.69, 3.285], [7.739, 6.131, 0.02], [7.228, 4.074, 1.548], [2.71, 6.739, 9.093], [1.322, 7.547, 11.267], [1.779, 0.252, 5.751], [0.155, 2.629, 10.304], [0.683, 0.501, 3.3], [10.562, 2.584, 4.104], [7.928, 6.347, 2.644], [7.559, 4.596, 9.241], [8.529, 3.928, 6.911], [9.42, 9.218, 3.057], [0.532, 0.308, 11.232], [2.816, 2.752, 3.551], [9.992, 8.766, 8.205], [6.655, 1.469, 1.074], [2.472, 10.011, 0.057], [7.452, 11.127, 9.737], [5.105, 0.919, 9.532], [10.893, 4.719, 5.898], [5.553, 6.235, 1.41], [5.622, 10.537, 0.141], [9.921, 4.504, 11.076], [10.875, 2.081, 1.544], [3.398, 3.043, 9.834], [0.449, 9.563, 4.476], [4.335, 0.747, 4.894], [5.223, 6.246, 9.605], [3.715, 1.981, 7.531], [0.842, 9.99, 9.208], [10.624, 4.273, 8.463], [3.462, 5.184, 2.647], [9.342, 1.239, 10.982], [1.015, 5.109, 10.242], [9.508, 6.378, 7.27], [2.076, 3.494, 1.138], [10.453, 7.244, 3.929], [7.503, 8.002, 4.749], [7.386, 10.46, 2.063], [2.815, 10.31, 3.658], [4.908, 0.016, 2.457], [4.503, 3.483, 5.561], [3.244, 5.667, 0.107], [4.05, 4.943, 7.653], [9.918, 6.752, 9.85]], "Si": [[10.74, 1.444, 3.014], [9.211, 7.386, 8.485], [6.163, 11.316, 1.433], [5.007, 9.244, 7.567], [8.702, 0.783, 9.561], [4.606, 3.513, 7.114], [1.427, 10.885, 4.36], [6.741, 9.346, 5.146], [11.087, 4.138, 9.984], [6.097, 2.896, 1.653], [11.005, 8.66, 3.413], [9.886, 4.811, 7.12], [9.413, 6.019, 11.208], [5.877, 10.878, 9.93], [8.481, 10.601, 3.23], [4.365, 10.776, 3.844], [10.559, 9.853, 9.268], [3.952, 6.256, 1.568], [7.589, 3.429, 8.153], [7.056, 5.669, 1.525], [1.631, 10.873, 10.333], [2.032, 6.303, 10.467], [2.302, 3.981, 2.657], [10.886, 1.57, 0.023], [4.165, 6.4, 8.415], [3.693, 1.619, 9.207]]}}, "run_times": ["melt and quench on the learned potential PET-MAD-S 1.6, 6 runs (98 to 103 atoms): 2,923 to 7,748 s each on 4 vCPUs (AMD EPYC, Intel Xeon).", "r²SCAN+rVV10 relaxation in VASP, 6 runs (98 to 103 atoms): 267 to 566 s each on 16 vCPUs (AMD EPYC, Intel Xeon).", "r²SCAN response to a field in VASP, 4 runs (98 to 103 atoms): 607 to 1,367 s each on 16 vCPUs (AMD EPYC, Intel Xeon).", "r²SCAN+rVV10 force constants in VASP, 4 runs (98 to 103 atoms): 367 to 685 s each on 16 vCPUs (AMD EPYC, Intel Xeon).", "r²SCAN+rVV10 elastic constants in VASP, 6 runs (98 to 103 atoms): 720 to 967 s each on 16 vCPUs (AMD EPYC, Intel Xeon).", "HSE06 levels in VASP, 4 runs (98 to 103 atoms): 103 to 163 s each on 16 vCPUs (AMD EPYC, Intel Xeon).", "r²SCAN optical spectrum in VASP, 4 runs (98 to 103 atoms): 388 to 460 s each on 16 vCPUs (Intel Xeon).", "r²SCAN response to a field in VASP (again, by damped steps, as the Born charges had missed their sum rule), 3 runs (98 to 103 atoms): 892 to 2,773 s each on 16 vCPUs (AMD EPYC, Intel Xeon)."]}